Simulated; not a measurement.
{"formula": "ZnRh2O4", "space_group": "Fd-3m", "property": "point defect", "of": {"defect": "O vacancy"}, "method": {"name": "r²SCAN supercell at one k-point, searched from several starting structures in PBEsol, corrected for its size, and set against HSE06's band edges", "program": "VASP 6.6.1, with our DFT code for the band edges and the permittivity, and pydefect 0.10.1 for the correction", "known_error": "Seven anion vacancies' levels were 0.6 eV from measured ones on average; formation energies were 0.5 eV off for Schottky and Frenkel pairs, nearly all in halides, and a like calculation of neutral oxygen vacancies was 0.8 eV off."}, "notes": ["Charges from +2 to −2 were calculated, in a supercell of 84 atoms whose images lie 10.4 Å apart. There, at one mean-value k-point, away from Γ, VASP relaxed eleven defect structures with PBEsol, and then, with r²SCAN, the best at each charge that the defect held. A relaxation stops, often at its first step in the second functional, once it is predicted to gain under 4 meV more in the first or 8 meV in the second, and that gain is counted. One that runs out of steps may have up to 50 meV left. The size correction (after Kumagai and Oba) uses a static permittivity of 11.0.", "O₂ is taken as no richer than at 1000 K and 1 bar, and all else is at 0 K.", "The remaining notes are on the crystal's structure and ground state.", "The gap of an oxide of Zn, Cd, In or tetravalent Sn in r²SCAN is often half the real one."], "caution": "Some of these results are doubtful; see the notes after them.", "structure": {"origin_choice": 2, "cell": {"a": 8.521}, "sites": [["Zn", "8a", 0.125, 0.125, 0.125], ["Rh", "16d", 0.5, 0.5, 0.5], ["O", "32e", 0.2599, 0.2599, 0.2599]], "relaxed_in": "r²SCAN", "starting_structure": "a measured one from the Crystallography Open Database"}, "values": {"host_band_gap_eV": 2.9, "stable_charges": [0, -1, -2], "transition_levels": [{"charges": "0/-1", "above_valence_band_eV": 2.32, "below_conduction_band_eV": 0.59}, {"charges": "-1/-2", "above_valence_band_eV": 2.65, "below_conduction_band_eV": 0.26}], "formation_energy_with_fermi_level_at_valence_band_top_eV": {"0": 1.65, "-1": 3.96, "-2": 6.61}, "formation_energy_with_fermi_level_in_mid_gap_eV": 1.65, "growth_for_these_energies": {"favours_the_defect": "most", "chemical_potentials_from_elements_at_0_K_eV": {"O": -1.58}, "in_equilibrium_with": ["elemental Rh", "solid ZnO from the Materials Project"]}, "opposite_growth": {"chemical_potentials_from_elements_at_0_K_eV": {"O": -1.1}, "in_equilibrium_with": ["O₂ gas at 1000 K and 1 bar"], "adds_to_formation_energy_eV": 0.48}, "unpaired_electrons": {"0": 0, "-1": 1, "-2": 2}, "capture_of_a_carrier": {"charge_before": -1, "captures": "hole", "zero_phonon_line_eV": 2.32, "relaxation_energy_eV": 0.4, "mean_phonon_energy_meV": 43, "huang_rhys_factor": 9.2, "classical_barrier_to_nonradiative_capture_eV": 2.3, "emission_peak_if_radiative_eV": 1.92, "emission_width_at_300_K_eV": 0.37}}, "ground_state": {"method": "r²SCAN", "program": "our DFT code", "energy_above_hull_meV_per_atom": 0, "magnetic_order": "none"}, "notes_on_the_results": {"notes": ["Aligned by the mean electrostatic potential, HSE06's valence-band top lies 1.01 eV below r²SCAN's, and its conduction-band bottom 0.55 eV above r²SCAN's, whose gap is 1.34 eV with the supercell's settings. Unless it is said below, a deep level stays put while those edges move, so its depth changes by that edge's shift.", "At a charge of 0, its nearest Zn (at first 1.99 Å away) moves about 0.4 Å inwards, and its 3 nearest Rh (at first 2.05 Å away) move about 0.1 Å inwards. At a charge of −1, with one unpaired electron and 58% of the atoms' spin on one Rh, its nearest Zn (at first 1.99 Å away) moves about 0.55 Å inwards, and its 3 nearest Rh (at first 2.05 Å away) move about 0.15 Å inwards. At a charge of −2, with two unpaired electrons and 80% of the atoms' spin on three Rh, its nearest Zn (at first 1.99 Å away) moves about 0.65 Å inwards, and its 3 nearest Rh (at first 2.05 Å away) move about 0.15 Å inwards.", "At a charge of −1 the defect can capture a hole from the valence-band top, which frees 2.32 eV. The atoms then move, by 1.9 amu^½ Å in mass-weighted distance, and give 0.40 eV to phonons, so the emission peaks at 1.92 eV. Of that relaxation, 0.09 eV is the correction for the cell's size, mostly for the ions' polarisation beyond it. The motion and its forces are only those within the cell. By the forces that set off that motion, the phonons' mean energy is 43 meV, and so the Huang–Rhys factor is 9.2. That makes the band 0.31 eV wide at half its height in the cold, and 0.37 eV at 300 K. The two states' parabolas cross 2.3 eV up, which is the classical barrier to capture without light. Any error in HSE06's gap passes into these energies. Stiff modes rule the phonons' mean energy, so the Huang–Rhys factor is a lower bound. In our tests in GaN, this method's emission peaks were 0.15 to 0.9 eV too low.", "That near the conduction-band bottom, and at so high a charge, (−1/−2) may not lie in the gap at all, given the error of the correction for the cell's size.", "The level (−1/−2) lies inside r²SCAN's own conduction band, and would leave the gap if it moved with that edge to HSE06's. Each charge's spin was chosen at a k-point that splits degenerate levels, and in PBEsol unless another came close there, so a higher one may be the true one. In such a compound of Rh, HSE06's gap may be too wide as well as too narrow, and the levels' depths err with it. The edges' error also passes into the formation energies of charged states, and of those with a shallow or localised carrier."]}, "run_times": {"this_property": ["Our DFT code, r²SCAN single point (14 atoms, 4×4×4 k-mesh): 4 s on 4 vCPUs (AMD EPYC 9R14).", "Our DFT code, HSE06 single point with band energies (14 atoms, 5×5×5 k-mesh, bands at 3 k-points): 57 s on 16 vCPUs (AMD EPYC).", "Our DFT code, r²SCAN single point with band energies (14 atoms, 5×5×5 k-mesh, bands at 4 k-points): 7 s on 4 vCPUs (AMD EPYC).", "Our DFT code, r²SCAN DFPT Γ-point phonons, permittivity and Born charges with their ground state (14 atoms, 5×5×5 k-mesh, further k-points of its own for the field's response): 37 s on 16 vCPUs (AMD EPYC).", "pydefect, finite-size charge corrections, 12 runs: 2 to 4 s each on 4 vCPUs, summing to 30 s.", "Its runs, timed or not, include those on the perfect crystal, and any on an element, but not those behind its hull of competing phases."]}}